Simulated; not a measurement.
{"formula": "Au2Bi3", "space_group": "P2_1/m", "property": "plasma frequency and Fermi velocity", "method": {"name": "r²SCAN+rVV10", "program": "The DFT code and BoltzTraP2 26.3.1", "known_error": "In our tests on 28 metals, its plasma frequencies missed the measured ones by 13% in the median and were mostly too high, most of all in the magnets Fe and FeSn, at 1.7 and 2.6 times the measured."}, "notes": ["BoltzTraP2 interpolated the bands from 1496 irreducible k-points. The sums over the Fermi surface are at 300 K, without spin–orbit coupling. The plasma frequency is Drude's, unscreened. All electrons are taken to have one mean free path λ, which isn't calculated. Correlations that make electrons heavier are left out."], "caution": "The crystal's structure or ground state is in some doubt; see the notes after the results.", "structure": {"cell": {"a": 7.431, "b": 4.411, "c": 8.714, "beta": 103.32}, "sites": [["Au", "2e", 0.1602, 0.25, 0.1663], ["Au", "2e", 0.2757, 0.25, 0.5148], ["Bi", "2e", 0.5532, 0.25, 0.3097], ["Bi", "2e", 0.7731, 0.25, 0.0226], ["Bi", "2e", 0.9523, 0.25, 0.6529]], "relaxed_in": "r²SCAN+rVV10", "starting_structure": "a calculated one from the Alexandria database"}, "values": {"plasma_frequency_eV": 5.17, "rms_fermi_velocity_1e5_m_per_s": 8.25, "resistivity_times_mean_free_path_1e-16_ohm_m2": 15.9, "lowest_plasma_frequency_eV": 3.91, "highest_plasma_frequency_eV": 5.79, "resistivity_times_mean_free_path_along_best_axis_1e-16_ohm_m2": 13.1, "resistivity_times_mean_free_path_along_worst_axis_1e-16_ohm_m2": 26.1}, "ground_state": {"method": "r²SCAN+rVV10", "program": "dft", "energy_above_hull_meV_per_atom": 41, "magnetic_order": "none"}, "notes_on_the_results": {"notes": ["The plasma frequency is 5.79 eV at 2° from [10−1], 5.59 along b and 3.91 at 8° from [101], with a root mean square of 5.17. On their own k-mesh, these sums have 0.42 states per eV and atom at the Fermi level.", "The resistivity times λ is 13.1 × 10⁻¹⁶ Ω m² at 4° from [10−1], 13.4 along b and 26.1 at 5° from [101], with a harmonic mean of 15.9.", "The remaining notes are on the crystal's structure and ground state.", "Learned potentials relaxed some other structures of this formula and put them higher, and DFT didn't calculate them, so one may still be lower."]}, "run_times": {"this_property": ["r²SCAN+rVV10 single point with band energies, 8 runs (10 atoms, 168 k-points): from 9 s (bands at 215 k-points) to 56 s (bands at 320 k-points) on 16 vCPUs, summing to 4.1 min.", "BoltzTraP2, band interpolation and Boltzmann transport, 4 runs (10 atoms, 7 bands): from 6 s (84 irreducible k-points) to 13 s (1,496 irreducible k-points) on 4 vCPUs (AMD EPYC), summing to 35 s.", "Together these used 68 vCPU-minutes."]}}